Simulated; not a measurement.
{"formula": "Cu2MnSiS4", "space_group": "Pmn2_1", "property": "dielectric response", "method": {"name": "r²SCAN finite displacements for the vibrations and the Born charges, by forces and Berry phases, and PBEsol+U (U = 3.9 eV on Mn) perturbation theory for the electronic permittivity, at 0 K, in its magnetic order and averaged over that order's domains", "program": "dft", "known_error": "In our tests on magnetic insulators, nearly all with a U, PBEsol's electronic permittivity on its own structures was typically 17% above the measured one (17 crystals, whose mean errors ran from 5 to 40%), and in CrN, where it stood in as it does here, both permittivities were about 35% above those of one measured film."}, "notes": ["The indices and the reflectance, at normal incidence, hold well below the gap and above the vibrations, and the polarisability is by Clausius and Mossotti's relation. A single permittivity is a mean over directions, and the single index and the reflectance follow from the mean electronic permittivity. The principal indices are listed lowest first, and the birefringence is their spread.", "Tensors have x along a and y in the plane of a and b, and a Born tensor is that of the atom at its site's listed position, with a row for each direction of the field. An element's sites are numbered in the structure's order.", "The listed frequencies are harmonic, at Γ and transverse, with each degenerate set given once. Stability away from Γ wasn't calculated.", "The static permittivity is for a cell that keeps its shape, so it leaves out any part from a piezoelectric strain.", "The remaining notes are on the crystal's structure and ground state.", "r²SCAN can choose the wrong magnetic order, or give one to a crystal that really has none."], "caution": "Some of these results are doubtful; see the notes after them.", "structure": {"cell": {"a": 7.49, "b": 6.38, "c": 6.16}, "sites": [["Cu", "4b", 0.2485, 0.1764, 0], ["Mn", "2a", 0, 0.3441, 0.4913], ["Si", "2a", 0, 0.6762, 0.9909], ["S", "2a", 0, 0.3569, 0.8838], ["S", "2a", 0, 0.6904, 0.3388], ["S", "4b", 0.2312, 0.8364, 0.8696]], "relaxed_in": "r²SCAN", "starting_structure": "a calculated one from the Materials Project"}, "values": {"static_permittivity": 9.38, "electronic_permittivity": 7.4, "ionic_permittivity": 1.98, "refractive_index": 2.72, "principal_refractive_indices": [2.665, 2.732, 2.763], "birefringence": 0.099, "reflectance_below_the_gap": 0.214, "electronic_polarisability_Å3_per_formula_unit": 23.9, "static_permittivity_tensor": [[9.35, 0, 0], [0, 9.0, 0], [0, 0, 9.78]], "electronic_permittivity_tensor": [[7.1, 0, 0], [0, 7.46, 0], [0, 0, 7.64]], "born_charges_e": [{"site": "Cu", "mean": 0.59, "tensor": [[0.57, -0.06, -0.02], [-0.03, 0.59, -0.04], [0.02, 0.06, 0.61]]}, {"site": "Mn", "mean": 2.11, "tensor": [[2.18, 0, 0], [0, 1.91, 0.03], [0, -0.19, 2.23]]}, {"site": "Si", "mean": 2.96, "tensor": [[2.96, 0, 0], [0, 2.83, -0.05], [0, -0.09, 3.09]]}, {"site": "S1", "mean": -1.61, "tensor": [[-0.88, 0, 0], [0, -2.04, -0.49], [0, -0.42, -1.93]]}, {"site": "S2", "mean": -1.55, "tensor": [[-0.88, 0, 0], [0, -1.39, 0.21], [0, 0.42, -2.37]]}, {"site": "S3", "mean": -1.54, "tensor": [[-2.25, -0.21, 0.15], [-0.2, -1.25, 0.26], [0.22, 0.22, -1.12]]}], "infrared_active_frequencies_cm-1": [74, 77, 86, 89, 91, 101, 115, 117, 118, 124, 138, 181, 190, 200, 206, 221, 262, 264, 272, 274, 284, 289, 308, 309, 309, 311, 318, 323, 383, 383, 489, 490, 497, 506, 512], "permittivity_that_each_adds": [0.01, 0.08, 0.0, 0.0, 0.01, 0.0, 0.0, 0.01, 0.0, 0.03, 0.0, 0.14, 0.0, 0.17, 0.14, 0.0, 0.0, 0.02, 0.05, 0.03, 0.13, 0.12, 0.03, 0.05, 0.01, 0.05, 0.1, 0.08, 0.01, 0.0, 0.25, 0.25, 0.01, 0.01, 0.19], "other_optical_frequencies_cm-1": [61, 69, 85, 106, 207, 243, 273, 287, 309, 499], "highest_polar_longitudinal_frequency_cm-1": 533}, "ground_state": {"method": "r²SCAN", "program": "dft", "energy_above_hull_meV_per_atom": 0, "magnetic_order": "antiferromagnetic"}, "notes_on_the_results": {"notes": ["Perturbation theory here doesn't take r²SCAN with spin, so the electronic permittivity is PBEsol+U's, on the same structure. HSE06 gave no electronic permittivity. The response to a field didn't converge with the k-points of our usual mesh, and no finer one was run. So PBEsol stood in for HSE06, with a U of 3.9 eV on Mn. In our tests PBEsol+U's value was 8 to 34% above HSE06's in seven magnets, and 81% in one with a narrow gap, so it doesn't compare well with another crystal's in HSE06.", "Of the 1.98 that the ions add to the mean permittivity, 0.25 comes from the vibration at 490 cm⁻¹ (kinetic energy 59% Si and 41% S), 0.25 from that at 489 cm⁻¹ (60% Si and 40% S) and 0.19 from that at 512 cm⁻¹ (61% Si and 39% S). The lowest vibration that adds 0.1 or more is at 181 cm⁻¹ (37% S, 27% Cu, 21% Si and 15% Mn), and adds 0.14. The polar vibrations' mean frequency, weighted by what each adds and taken over inverse squares, is 269 cm⁻¹. That leaves out those under 91 cm⁻¹, which together add only 0.10.", "The lowest optical vibration's kinetic energy is 78% Cu and 22% S, and the highest one's 61% Si and 39% S.", "For comparison, the crystal was relaxed again and calculated wholly in PBEsol, with a U of 3.9 eV on Mn. Its volume there is 1.2% smaller. That gives a mean electronic permittivity of 7.52 and a static one of 9.46, with the lowest vibration at 58 cm⁻¹. That relaxation, and any run in PBEsol with phonons or Berry phases, count in this record's times, but not in its values.", "The remaining notes are on the crystal's structure and ground state.", "Without a U, the gap in r²SCAN of a compound with moments on an open d shell can be several times too narrow."]}, "run_times": {"this_property": ["r²SCAN finite-difference Γ-point phonons with their ground state (32 atoms, 32 k-points, spin-polarised): 75 min on 16 vCPUs (AMD EPYC).", "r²SCAN single point with Berry-phase polarisation, 49 runs (32 atoms, 45 k-points, spin-polarised): 2.6 to 10 min each on 16 vCPUs, summing to 4.3 h.", "HSE06 single point (32 atoms, 8 k-points, spin-polarised): 72 s on 16 vCPUs (AMD EPYC).", "HSE06 DFPT permittivity and Born charges with their ground state (32 atoms, 8 k-points, spin-polarised): 47 min on 32 vCPUs (AMD EPYC).", "PBEsol+U single point (32 atoms, 16 k-points, spin-polarised): 30 s on 4 vCPUs (AMD EPYC).", "PBEsol+U single point, 2 runs (32 atoms, 72 k-points, spin-polarised): 38 to 60 s each on 16 vCPUs.", "PBEsol+U single point with band energies, 4 runs (32 atoms, 72 k-points, spin-polarised): from 32 s (bands at 5 k-points) to 2.1 min (bands at 75 k-points) on 16 vCPUs (AMD EPYC), summing to 5.0 min.", "PBEsol+U DFPT permittivity and Born charges with their ground state (32 atoms, 8 k-points, spin-polarised): 3.7 min on 16 vCPUs (AMD EPYC).", "PBEsol+U DFPT permittivity and Born charges with their ground state (32 atoms, 32 k-points, 256-point k-mesh for the field's response in a reduced basis, spin-polarised): 12 min on 32 vCPUs (AMD EPYC).", "PBEsol+U relaxation (32 atoms, 16 k-points, spin-polarised, 5 steps): 29 s on 16 vCPUs (AMD EPYC).", "PBEsol+U DFPT Γ-point phonons, permittivity and Born charges with their ground state (32 atoms, 32 k-points, 256-point k-mesh for the field's response in a reduced basis, spin-polarised): 91 min on 32 vCPUs (AMD EPYC).", "Together these used 173 vCPU-hours."]}}